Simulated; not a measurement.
{"fragment": "CpH", "formula": "C5H6", "abbreviations": {"CpH": "cyclopentadiene, C5H6"}, "face": "Ru(10-11)", "about": "Part of a network of reactions for the thermal atomic layer deposition of Ru on itself. The slab was cut from the crystal at rev-vdW-DF2's lattice (a = 2.711, c = 4.276 Å), and is 6.5 Å thick, with its lowest 50% of atoms held. In rev-vdW-DF2 its surface energy is 10% above that of the lowest face that was tried, (0001). In rev-vdW-DF2's tests of this slab with Cl, CO and an adatom, a finer k-mesh than the energies' moved an energy of adsorption by up to 0.02 eV (1.0%), a wider cell (where the site was the same) by 0.008 eV (0.4%), and more held layers by 0.09 eV (4.8%), where the percentages are of those energies' mean size.", "method": "Plane-wave PAW DFT. rev-vdW-DF2 made the structures and vibrations, from starts that learned potentials proposed, and r²SCAN+rVV10, optB88-vdW and RPBE are single points on those structures. optB88-vdW is close kin to rev-vdW-DF2, so their agreement shows little, and RPBE has no dispersion, so it binds large fragments too weakly. A star marks what is adsorbed. Each fragment is alone in its cell on a clean face, where a film that grows is crowded and rough. Energies are electronic, with no zero-point energy unless they say so. The slab is Ru56, with its lowest 28 atoms held, in a cell of 0.93 nm² by 22.5 Å, with a dipole correction. Its k-mesh is 2×2 shifted for structures and 3×3 for energies, which are extrapolated from a Gaussian smearing of 0.2 eV. Each energy had a search for lower electronic states. rev-vdW-DF2's also tested for a magnet, and the other methods have spin only where it found one. Free molecules and solids were relaxed in rev-vdW-DF2 too, in cells and meshes of their own, and each method has one cutoff for them and the slab. Atoms count as bonded within 1.22 times the sum of their covalent radii plus 0.1 Å, and hollows of different stacking aren't told apart. Wavenumbers are with the slab held still, so by the reduced mass the stretch of a bond to one of its atoms is too low, by up to about half where that atom is much the lighter.", "search": "The learned potential PET-MAD relaxed 112 starts, which were made by docking it at random sites. It then tried 96 changes to the lowest. Another learned potential relaxed 144 more starts. DFT relaxed 5 of the proposed structures.", "known_errors": ["Against 9 binding energies of H, O and small molecules on Ru, Rh and Ir, derived from measurements, the mean absolute error was 0.33 eV (29% of the mean size) in rev-vdW-DF2, 0.49 (43%) in r²SCAN+rVV10, 0.33 (29%) in optB88-vdW and 0.29 (25%) in RPBE. In rev-vdW-DF2, all of them were too strong. RPBE's error is mostly that of NH₃ and two alkanes, which it binds too weakly or not at all. In rev-vdW-DF2, 7 differences between them of over 0.2 eV (0.61 on average) were 25% off, and 100% had the right sign. So rev-vdW-DF2 missed our pass mark (0.2 eV and 25%, with differences under 50% off and 85% right in sign). Trends between faces are barely tested. No measured case had a halogen, a precursor or a large ligand, or was on Mo or a compound.", "A random 75 early fragments were searched again, about three times as hard and from another seed. In rev-vdW-DF2 that found a state over 0.1 eV lower (3% of a mean formation energy) in 6 of them, by at most 0.8 eV. The larger ones among them had had about 50 to 65 starts on PET-MAD, where later ones have 112."], "first_starts_that_became_something_else_on_PET-MAD": {"cyclo[CCH2CHCHCH]* + H*": 6, "cyclo[CCHCH2CHCH]* + H*": 5}, "adsorption_energy_eV": {"reaction": "CpH(g) → CpH*", "rev-vdW-DF2": -2.74, "r²SCAN+rVV10": -3.17, "optB88-vdW": -2.5, "RPBE": -1.08, "range": "2.09 eV, 88% of their mean size (0.67 eV without RPBE)", "signs": "agree"}, "formation_energy_eV": {"reaction": "5 CH4(g) → CpH* + 7 H2(g)", "rev-vdW-DF2": 3.26, "r²SCAN+rVV10": 3.6, "optB88-vdW": 3.48, "RPBE": 5.42, "range": "2.16 eV, 55% of their mean size (0.34 eV without RPBE)", "signs": "agree"}, "desorption": {"about": "Whole, by detailed balance with an ideal gas, assuming that every collision sticks with no barrier, on 15 sites a nm². It may react sooner. The adsorbate's atoms vibrate harmonically on a rigid slab, with imaginary modes and those under 50 cm⁻¹ raised to that, which understates the entropy of what is loosely bound.", "°C": [200, 300, 400], "rev-vdW-DF2_zero_point_change_on_adsorbing_eV": -0.06, "free_energy_of_adsorption_at_10_Pa_eV": {"rev-vdW-DF2": [-1.42, -1.13, -0.85], "r²SCAN+rVV10": [-1.84, -1.56, -1.27], "optB88-vdW": [-1.18, -0.89, -0.6], "RPBE": [0.25, 0.53, 0.82]}, "log10_rate_constant_per_s": {"rev-vdW-DF2": [-11.1, -6.0, -2.4], "r²SCAN+rVV10": [-15.6, -9.7, -5.6], "optB88-vdW": [-8.5, -3.8, -0.6], "RPBE": [6.6, 8.7, 10.1], "range": [22.2, 18.4, 15.7], "range_without_RPBE": [7.1, 5.9, 5.0]}}, "in_rev-vdW-DF2": {"bonded": "C to 2 Ru (×2); C to 1 Ru (×2); H to 1 Ru", "bonds_to_the_slab_Å": {"C1–Ru(s)": [2.27, 2.33], "C3–Ru(s)": [2.26, 2.33], "C5–Ru(s)": [2.14], "H9–Ru(s)": [1.96], "C10–Ru(s)": [2.14]}, "own_bonds_Å": {"C1–C3": 1.49, "C3–C5": 1.47, "C5–C7": 1.52, "C7–H9": 1.15, "C1–C10": 1.47, "C7–C10": 1.52}, "bader_charge_e": -0.51, "bader_charges_e": {"C1": -0.2, "C3": -0.2, "C5": -0.13, "C7": 0.0, "C10": -0.13}, "work_function_eV": {"clean": 5.2, "with_it": 4.19}, "d_band_centre_of_the_bonded_atoms_when_clean_eV": -1.38, "largest_move_of_a_slab_atom_Å": 0.09, "wavenumbers_cm-1": "140 143 188 309 319 388 464 507 695 699 766 797 863 882 883 907 922 948 990 1005 1028 1165 1182 1215 1269 1281 1520 2374 2730 2741 2865 3048 3050", "poses_and_their_eV_above_it_on_the_structures_mesh": [["C to 2 Ru (×2); C to 1 Ru (×2); H to 1 Ru", 0.0], ["C to 2 Ru (×2); C to 1 Ru (×2)", 0.16], ["C to 1 Ru (×3); C to 2 Ru", 0.27], ["C to 2 Ru (×2); C to 1 Ru (×2)", 0.35]], "structure_Å": "C1 0.00 0.00 1.62; H2 -0.86 0.55 2.08; C3 0.00 -1.49 1.62; H4 -0.85 -2.05 2.08; C5 1.37 -1.95 1.90; H6 1.53 -2.90 2.41; C7 2.19 -0.74 2.33; H8 2.35 -0.74 3.42; H9 3.29 -0.74 1.99; C10 1.36 0.46 1.89; H11 1.52 1.42 2.41; Ru(s) 1.16 0.63 -0.23; Ru(s) -1.57 0.63 0.02; Ru(s) 1.16 -2.12 -0.23; Ru(s) -1.57 -2.12 0.02; Ru(s) 3.42 -0.74 0.04"}, "doubts": ["Some of these results are doubtful; see the notes after them."], "notes_on_the_results": {"doubts": ["In DFT 1 of its 5 starts didn't stay whole, and the lowest of those became (Cp)* + H*, so this minimum may be a high and short-lived one, whose energy is no guide to how strongly the face binds it."]}, "run_times": ["a search for a fragment's poses with the learned potential PET-MAD (67 atoms): 393 s on 16 vCPUs (AMD EPYC).", "relaxations with a learned potential, and not DFT (67 atoms): 24 s on one shared H100.", "rev-vdW-DF2 relaxation of a slab, 6 runs (56 to 67 atoms): 27 to 696 s each on 16 vCPUs (AMD EPYC, Intel Xeon).", "rev-vdW-DF2 single point on a slab, with a search for lower electronic states, 3 runs (56 to 67 atoms): 19 to 525 s each on 16 vCPUs (AMD EPYC, Intel Xeon).", "r²SCAN+rVV10 single point on a slab, with a search for lower electronic states, 2 runs (56 to 67 atoms): 128 to 134 s each on 16 vCPUs (AMD EPYC).", "optB88-vdW single point on a slab, with a search for lower electronic states, 2 runs (56 to 67 atoms): 35 to 45 s each on 16 vCPUs (AMD EPYC).", "RPBE single point on a slab, with a search for lower electronic states, 2 runs (56 to 67 atoms): 29 to 65 s each on 16 vCPUs (AMD EPYC, Intel Xeon).", "rev-vdW-DF2 force constants of an adsorbate by finite differences in the DFT code, 2 runs (67 atoms): 369 to 379 s each on 16 vCPUs (AMD EPYC)."]}